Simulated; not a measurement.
{"material": "amorphous SiO₂/largely crystalline HfO₂ with an oxide layer of Ta, at 10.9×10¹⁴ cations/cm²", "family": "thinner and thicker dipole layers between amorphous silica and largely crystalline hafnia", "design": {"dopant": "Ta", "codopant": null, "share": 50, "cations": 12}, "added_cations_1e14_per_cm2": {"Ta": 10.88}, "method": "Learned potentials made this structure. NEP89 quenched the two films, and PET-MAD relaxed them, and then, with every mass set to 25 u, melted the middle of the stack at 5000 K, held it at 3200 K for 4.5 ps, cooled it to 1400 K in 9 ps and then to 100 K, and relaxed it. r²SCAN at 500 eV (PAW, Γ point, dipole correction) then relaxed it for up to 12 steps, towards 0.12 eV/Å. Atoms tagged 0 stayed where the potentials put them, and those tagged 2 moved as one body. The undoped stacks' and crystalline oxides' values were calculated beforehand in the DFT code, with the same PAW files. A threshold shift is the vacuum step of a blank, which is the same stack with a layer of HfO₂, less this stack's. The blank's layer has as many cations as this one. What HSE06 adds to the blank is taken from a blank with eight. No cell was tested for whether bonds still join the silica to the hafnia.", "check_against_measurements": "At this dose the method failed its check. With La, Al and Y, mean shifts from the blank were 0.37 V off, where predicting no shift gives 0.29, though the three came out in the measured order. From the stack with no layer, which wasn't the check's zero, they were 0.20 V off. The measured values were interpolated or scaled from other doses, and the other elements and quantities are unchecked at this one. Measured with Ta alone, in other stacks: about +0.1 V from a cap of unknown dose (Sato et al., VLSI Symposium 2008).", "limits": "There is no silicon channel, gate metal or fixed charge, and the layer was put at the interface by hand. The potentials have no explicit long-range electrostatics. PET-MAD's energies favour large dipoles more than r²SCAN's do, so it probably exaggerates differences between layers. The slab's free faces can set its gap. The melt's height is fixed by an assumed volume for each oxide, which the added thickness mostly repeats.", "note": "This is one small glass. Its step scatters from glass to glass by 0.6 to 1.2 V, depending on the layer, so only the mean of many is a prediction. A state's shares are as the DFT code divides it among the atoms, and another division would give other shares.", "zero_of_the_shifts": "The blank only adds HfO₂ to HfO₂, which should shift nothing, yet its vacuum step lies 0.41 ± 0.05 V from that of the stack with no layer, for an unknown cause. So the zero of these shifts is unsure by about that much, and those from the blank were mostly more negative than the measured ones. This layer's mean shift is negative from the blank and positive from the stack with no layer, so the calculation doesn't show which way it moves a threshold.", "threshold_shift_of_all_cells_V": {"mean": -0.365, "standard_error": 0.061, "cells": 128, "mean_from_the_stack_with_no_layer": 0.045}, "r2SCAN": {"vacuum_step_hafnia_less_silica_eV": -1.701, "slab_gap_eV": 3.955, "highest_filled_state_shares": {"O": 0.95, "Si": 0.0, "Hf": 0.04, "Ta": 0.01}, "lowest_empty_state_shares": {"O": 0.32, "Si": 0.0, "Hf": 0.03, "Ta": 0.64}, "threshold_shift_V": -0.215, "largest_force_left_eV_per_angstrom": 0.374, "dopants": {"Ta": {"effective_coordination_number": 4.69, "oxygen_bond_angstrom": 1.91, "share_of_its_oxygens_on_Si": 0.29, "share_of_its_oxygens_on_Hf": 0.33}}, "Si_O_Si_bridges": 42, "oxygens_on_one_Si": 12, "O_O_bonds": 0}, "structure_from_the_learned_potentials": {"cell_angstrom": [10.5, 10.5, 31.0], "elements": "O Si Si Si O O O Si O O O Si Si O Si O Si Si Si O Si O O Si O O O Si Si O O O O O Si O O Si O O Si O O O O Si O O Si O O O O Si O Si O O O Si Si O O Si O O O O O O O O O O O O O O O Hf O O O Hf O O O Hf O O Hf O Hf O O O O Hf O O O Hf O O Hf O O Hf Hf Hf O O O Hf O Hf O O O O O Hf Hf Hf Hf O O O Hf Hf O O Hf O O O Hf Hf Hf O Hf O O O O Ta Ta O O O O O Ta Ta O O O O O Ta O O Ta O O O O O O O O O Ta Ta O O O Ta O O Ta Ta O O Ta O", "tags": "001111000001101110010001101001100011101001111100110101001111100011011110122121111112121212212111211222211221211221212212121221111222122211212221111111111111111111111111111111111111111111", "positions_angstrom": [[3.377, 3.662, 5.677], [4.443, 4.417, 6.661], [7.359, 6.852, 8.633], [7.915, 3.221, 14.787], [7.563, 10.267, 12.579], [2.472, 9.465, 13.371], [4.053, 10.207, 8.126], [3.452, 9.07, 7.123], [10.32, 10.194, 5.491], [0.429, 7.787, 6.774], [9.6, 4.135, 6.989], [4.05, 9.095, 13.358], [4.753, 0.375, 9.412], [0.727, 4.237, 5.034], [5.525, 4.716, 14.44], [10.364, 6.208, 20.743], [9.528, 8.525, 9.698], [1.226, 7.245, 8.123], [0.24, 4.218, 8.107], [3.762, 5.712, 10.621], [5.361, 7.169, 6.606], [0.87, 9.965, 7.946], [9.397, 2.346, 5.0], [6.19, 0.123, 11.811], [0.936, 1.362, 9.61], [4.699, 8.564, 6.219], [7.818, 3.141, 9.943], [9.644, 3.925, 5.402], [10.428, 0.563, 8.621], [2.676, 3.348, 10.254], [9.434, 10.168, 9.561], [4.219, 6.012, 6.539], [7.773, 5.666, 7.633], [6.551, 6.678, 5.614], [2.194, 1.813, 10.514], [5.358, 3.822, 10.433], [10.276, 3.688, 9.513], [0.819, 9.331, 6.446], [9.926, 9.675, 15.673], [2.749, 7.837, 7.961], [1.814, 3.294, 5.88], [8.488, 8.001, 8.564], [1.691, 1.71, 12.062], [4.924, 10.294, 12.75], [6.527, 3.49, 13.993], [3.818, 6.179, 12.201], [6.019, 4.172, 6.269], [0.948, 5.666, 8.219], [6.333, 2.578, 10.205], [5.715, 1.642, 9.005], [9.992, 1.498, 7.368], [9.047, 7.888, 11.114], [1.41, 1.772, 5.47], [3.944, 4.266, 9.816], [2.364, 9.515, 5.995], [7.235, 5.285, 6.124], [4.301, 7.707, 12.517], [1.744, 5.556, 18.568], [0.505, 7.891, 9.44], [9.173, 3.637, 10.681], [8.254, 6.468, 11.339], [4.112, 3.984, 8.186], [5.928, 7.349, 8.134], [10.37, 1.303, 5.786], [7.182, 6.327, 10.133], [9.603, 2.59, 11.823], [1.483, 3.366, 7.478], [5.749, 9.961, 10.353], [3.492, 0.873, 10.313], [9.187, 5.143, 11.26], [4.645, 5.153, 13.155], [8.346, 4.826, 5.007], [1.281, 0.452, 18.417], [3.295, 5.285, 24.182], [10.293, 0.034, 24.179], [8.564, 1.39, 22.452], [6.793, 7.812, 23.992], [6.975, 1.201, 20.562], [1.26, 3.712, 21.304], [3.402, 8.134, 21.905], [5.055, 6.649, 22.322], [10.21, 1.147, 20.427], [3.62, 4.43, 21.124], [10.294, 3.811, 25.568], [8.43, 9.128, 21.712], [8.542, 2.517, 25.939], [8.781, 3.853, 21.774], [1.544, 1.147, 24.462], [5.014, 1.862, 22.109], [5.043, 7.769, 25.948], [3.295, 3.809, 25.565], [10.371, 9.124, 20.102], [5.046, 1.146, 24.462], [6.498, 4.384, 20.945], [1.79, 6.624, 22.296], [5.008, 9.276, 22.319], [3.292, 2.558, 23.978], [8.548, 10.376, 20.026], [6.253, 9.382, 20.055], [1.548, 4.957, 25.999], [3.294, 0.031, 24.176], [8.544, 6.403, 24.479], [1.543, 2.517, 25.933], [6.305, 6.878, 20.058], [1.766, 5.511, 20.583], [8.544, 10.214, 25.996], [10.295, 5.287, 24.186], [6.587, 8.157, 21.848], [10.293, 9.066, 25.575], [1.504, 10.487, 20.412], [1.524, 1.332, 22.338], [5.044, 2.516, 25.934], [10.286, 2.562, 23.981], [8.376, 5.496, 20.546], [5.044, 4.956, 25.998], [10.236, 7.986, 21.787], [10.285, 7.813, 23.993], [8.541, 7.77, 25.954], [2.288, 10.208, 16.18], [6.793, 2.56, 23.979], [8.913, 6.93, 16.256], [8.543, 1.15, 24.465], [7.013, 2.623, 21.905], [5.046, 6.398, 24.476], [6.795, 3.809, 25.567], [1.543, 9.116, 21.966], [1.127, 1.442, 14.939], [8.06, 8.392, 14.308], [5.041, 0.632, 20.024], [3.294, 9.065, 25.571], [6.796, 5.285, 24.184], [1.545, 10.212, 25.993], [10.236, 2.484, 21.897], [5.043, 10.212, 25.994], [1.541, 7.77, 25.946], [8.546, 4.958, 26.0], [4.879, 8.317, 18.823], [3.094, 2.627, 21.861], [6.794, 9.064, 25.574], [8.681, 6.722, 18.964], [1.544, 6.399, 24.476], [6.795, 0.032, 24.179], [3.292, 7.81, 23.991], [8.341, 6.668, 22.245], [8.401, 9.406, 18.292], [4.704, 3.002, 17.239], [1.063, 5.622, 14.066], [4.589, 9.085, 14.921], [5.008, 1.46, 16.242], [10.032, 6.549, 13.687], [2.276, 6.115, 12.751], [3.601, 7.444, 17.443], [8.808, 2.839, 17.749], [0.263, 1.98, 13.246], [6.302, 1.714, 11.56], [8.817, 1.923, 14.341], [2.858, 2.69, 17.39], [10.322, 10.476, 13.347], [3.097, 1.43, 20.304], [5.034, 5.399, 20.232], [3.46, 9.397, 20.149], [8.793, 4.571, 14.729], [5.513, 9.999, 16.29], [6.082, 8.461, 17.195], [7.481, 3.105, 16.399], [8.348, 1.297, 18.455], [1.455, 7.713, 15.226], [7.155, 0.077, 15.562], [0.711, 7.933, 17.802], [4.91, 4.771, 18.517], [6.422, 5.941, 15.024], [8.792, 4.052, 19.112], [1.565, 1.421, 16.902], [8.523, 10.162, 14.271], [0.038, 2.585, 17.075], [1.759, 5.292, 15.804], [4.677, 10.252, 18.113], [9.317, 7.92, 17.769], [4.673, 4.201, 15.714], [0.749, 3.833, 13.64], [1.972, 6.716, 17.103], [8.18, 6.463, 14.514], [3.603, 6.845, 20.166], [7.47, 6.418, 12.711], [1.185, 9.559, 14.826], [5.343, 2.233, 18.836]]}, "structure_after_r2SCAN": {"cell_angstrom": [10.5, 10.5, 31.0], "elements": "O Si Si Si O O O Si O O O Si Si O Si O Si Si Si O Si O O Si O O O Si Si O O O O O Si O O Si O O Si O O O O Si O O Si O O O O Si O Si O O O Si Si O O Si O O O O O O O O O O O O O O O Hf O O O Hf O O O Hf O O Hf O Hf O O O O Hf O O O Hf O O Hf O O Hf Hf Hf O O O Hf O Hf O O O O O Hf Hf Hf Hf O O O Hf Hf O O Hf O O O Hf Hf Hf O Hf O O O O Ta Ta O O O O O Ta Ta O O O O O Ta O O Ta O O O O O O O O O Ta Ta O O O Ta O O Ta Ta O O Ta O", "tags": "001111000001101110010001101001100011101001111100110101001111100011011110122121111112121212212111211222211221211221212212121221111222122211212221111111111111111111111111111111111111111111", "positions_angstrom": [[3.377, 3.662, 5.677], [4.443, 4.417, 6.661], [7.347, 6.835, 8.654], [7.633, 3.084, 14.744], [7.426, 10.102, 12.52], [2.282, 9.468, 13.248], [4.053, 10.207, 8.126], [3.452, 9.07, 7.123], [10.32, 10.194, 5.491], [0.429, 7.787, 6.774], [9.6, 4.135, 6.989], [3.845, 9.051, 13.229], [4.687, 0.37, 9.424], [0.727, 4.237, 5.034], [5.294, 4.645, 14.334], [10.018, 6.062, 20.562], [9.525, 8.496, 9.736], [1.226, 7.245, 8.123], [0.24, 4.218, 8.107], [3.639, 5.705, 10.52], [5.361, 7.169, 6.606], [0.87, 9.965, 7.946], [9.397, 2.346, 5.0], [6.075, 0.057, 11.789], [0.907, 1.387, 9.592], [4.699, 8.564, 6.219], [7.692, 3.183, 9.902], [9.644, 3.925, 5.402], [10.428, 0.563, 8.621], [2.61, 3.325, 10.248], [9.454, 10.143, 9.579], [4.219, 6.012, 6.539], [7.773, 5.666, 7.633], [6.551, 6.678, 5.614], [2.14, 1.799, 10.528], [5.243, 3.778, 10.512], [10.204, 3.706, 9.497], [0.819, 9.331, 6.446], [9.749, 9.614, 15.603], [2.749, 7.837, 7.961], [1.814, 3.294, 5.88], [8.48, 7.98, 8.607], [1.568, 1.665, 12.054], [4.787, 10.25, 12.714], [6.351, 3.48, 13.838], [3.596, 6.149, 12.097], [6.019, 4.172, 6.269], [0.948, 5.666, 8.219], [6.246, 2.563, 10.233], [5.632, 1.644, 9.028], [9.992, 1.498, 7.368], [9.048, 7.824, 11.154], [1.41, 1.772, 5.47], [3.878, 4.236, 9.799], [2.364, 9.515, 5.995], [7.235, 5.285, 6.124], [4.059, 7.684, 12.366], [1.399, 5.435, 18.408], [0.503, 7.877, 9.45], [9.068, 3.62, 10.627], [8.202, 6.429, 11.4], [4.112, 3.984, 8.186], [5.928, 7.349, 8.134], [10.37, 1.303, 5.786], [7.16, 6.314, 10.159], [9.43, 2.454, 11.683], [1.483, 3.366, 7.478], [5.662, 9.916, 10.331], [3.427, 0.846, 10.34], [9.114, 5.079, 11.316], [4.418, 5.141, 13.071], [8.346, 4.826, 5.007], [0.93, 0.33, 18.244], [2.959, 5.261, 23.994], [9.958, 0.01, 23.991], [8.237, 1.353, 22.254], [6.458, 7.788, 23.804], [6.542, 0.935, 20.517], [0.948, 3.583, 21.07], [3.069, 8.022, 21.696], [4.73, 6.627, 22.145], [9.975, 0.964, 20.353], [3.286, 4.304, 20.974], [9.959, 3.787, 25.38], [8.135, 9.095, 21.54], [8.207, 2.493, 25.751], [8.475, 3.707, 21.277], [1.208, 1.124, 24.274], [4.678, 1.789, 21.992], [4.707, 7.746, 25.76], [2.959, 3.786, 25.377], [10.036, 8.978, 19.803], [4.71, 1.123, 24.274], [6.146, 4.268, 20.786], [1.452, 6.531, 22.112], [4.67, 9.249, 22.013], [2.957, 2.534, 23.791], [8.252, 10.426, 19.901], [5.976, 9.16, 19.822], [1.212, 4.933, 25.811], [2.958, 0.008, 23.988], [8.208, 6.379, 24.291], [1.208, 2.493, 25.745], [5.97, 6.681, 19.854], [1.423, 5.399, 20.406], [8.209, 10.19, 25.808], [9.959, 5.263, 23.998], [6.279, 8.094, 21.639], [9.957, 9.043, 25.387], [1.223, 10.337, 20.189], [1.212, 1.266, 22.193], [4.708, 2.492, 25.746], [9.951, 2.538, 23.793], [7.988, 5.482, 20.29], [4.709, 4.932, 25.81], [9.858, 7.882, 21.547], [9.949, 7.79, 23.805], [8.206, 7.747, 25.766], [2.063, 10.164, 16.06], [6.457, 2.536, 23.792], [8.608, 6.977, 16.408], [8.208, 1.126, 24.277], [6.657, 2.509, 21.693], [4.71, 6.375, 24.288], [6.46, 3.785, 25.379], [1.17, 8.998, 21.74], [0.862, 1.392, 14.841], [7.803, 8.296, 14.374], [4.68, 0.373, 19.878], [2.958, 9.041, 25.383], [6.46, 5.261, 23.996], [1.21, 10.188, 25.805], [9.928, 2.408, 21.71], [4.707, 10.188, 25.806], [1.206, 7.747, 25.758], [8.21, 4.934, 25.812], [4.684, 8.094, 18.574], [2.774, 2.499, 21.683], [6.458, 9.041, 25.386], [8.31, 7.164, 19.135], [1.208, 6.376, 24.288], [6.459, 0.008, 23.991], [2.956, 7.786, 23.803], [8.0, 6.61, 22.055], [8.226, 9.75, 18.022], [4.462, 2.784, 17.058], [0.854, 5.489, 13.945], [4.349, 8.897, 14.789], [4.638, 1.238, 16.03], [9.776, 6.405, 13.843], [2.042, 6.03, 12.6], [3.369, 7.219, 17.261], [8.479, 2.988, 17.561], [0.036, 1.861, 13.127], [6.259, 1.648, 11.561], [8.571, 1.842, 14.223], [2.597, 2.566, 17.264], [10.107, 10.366, 13.26], [2.792, 1.258, 20.148], [4.673, 5.23, 20.03], [3.121, 9.216, 19.924], [8.502, 4.424, 15.064], [5.267, 9.852, 16.121], [5.908, 8.297, 17.01], [7.035, 2.75, 16.291], [8.123, 1.766, 18.784], [1.296, 7.633, 15.083], [6.907, 0.015, 15.457], [0.512, 7.895, 17.638], [4.594, 4.542, 18.344], [6.153, 5.86, 14.993], [8.338, 4.528, 18.521], [1.244, 1.369, 16.782], [8.315, 10.045, 14.242], [-0.286, 2.532, 16.999], [1.505, 5.161, 15.668], [4.416, 10.023, 17.925], [9.117, 8.127, 17.82], [4.433, 4.012, 15.544], [0.422, 3.74, 13.52], [1.691, 6.603, 16.958], [7.964, 6.372, 14.661], [3.261, 6.68, 20.001], [7.406, 6.33, 12.774], [1.006, 9.472, 14.713], [5.036, 1.978, 18.657]]}, "run_times": ["melt and quench of 2 cells with the learned potential PET-MAD, 64 runs (186 atoms): 2,757 to 5,511 s each on 4 vCPUs (AMD EPYC, Intel Xeon).", "r²SCAN relaxation, 128 runs (186 atoms): 140 to 1,916 s each on 16 vCPUs (AMD EPYC, Intel Xeon).", "HSE06 single point, 4 runs (186 atoms): 699 to 1,373 s each on 16 vCPUs (AMD EPYC, Intel Xeon)."]}